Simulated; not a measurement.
{"formula": "LaCoPdGe2", "space_group": "I-4m2", "property": "magnetocrystalline anisotropy and orbital moments", "method": {"name": "r²SCAN with spin–orbit coupling, in the projected form, by second variation, summed by tetrahedra", "program": "dft", "known_error": "On 20 ferromagnetic metals in our tests, given their measured structures and orders, it had the measured easy direction for 16 and the anisotropy constant within a factor of two for 10, but another order can reverse its sign. r²SCAN has no unique form for spins that can tilt. On 60 random magnets with small cells, in the DFT code but with smearing, older PAW data and coarser k-meshes, the spin–orbit part in its multicollinear form, which we trust less, differed from the projected form's by a median of 21%, and had the other sign for 6. In the projected form, second variation came within 10% of self-consistent runs for 56 of the 58 of those that had both."}, "notes": ["The anisotropy is for 0 K, and includes the dipolar energy. We haven't tested the orbital moments against measurements.", "The remaining notes are on the crystal's structure and ground state.", "r²SCAN can give a metal moments that are too large, or that the real one lacks, and can choose the wrong order."], "values": {"anisotropy_constant_MJ_per_m3": 0.13, "anisotropy_energy_meV_per_magnetic_atom": 0.073, "easy_axis": "c", "hard_axis": "[110]", "direction_is_clear_of_the_k_point_error": true, "orbital_moments_μB": {"spins along c": {"Co": 0.078}, "spins along [1 −1 0]": {"Co": 0.082}}}, "structure": {"cell": {"a": 4.263, "c": 10.25}, "sites": [["La", "2a", 0, 0, 0], ["Co", "2c", 0, 0.5, 0.25], ["Pd", "2d", 0, 0.5, 0.75], ["Ge", "4e", 0, 0, 0.3722]], "relaxed_in": "r²SCAN", "starting_structure": "a calculated one from the Alexandria database"}, "ground_state": {"method": "r²SCAN", "program": "dft", "energy_above_hull_meV_per_atom": 0, "magnetic_order": "antiferromagnetic"}, "notes_on_the_results": {"notes": ["In the calculated order, spins are opposed in all of the Co–Co pairs at 4.26 Å and in half at 5.95 Å. The real crystal's pattern can be another.", "Spin–orbit coupling is added to the collinear state by second variation. In r²SCAN the spin moments within atomic spheres are Co ±1.67 μB.", "The easiest direction is c. Spins along [1 −1 0] cost 0.073 meV per magnetic atom more, and along [110], the hardest, 0.153. The barrier between the first two is K = 0.126 MJ/m³, to within about 0.029 from the k-points and how they are summed. The order has less symmetry than the crystal, and this is for the domain whose spins are reversed by the shortest step along [1 −1 1] and kept by that along [111].", "In meV per magnetic atom, the energy along [1 −1 0] less that along c is made of +0.066 from spin–orbit coupling in second variation with smearing, +0.005 from removing the smearing and +0.002 from the dipolar fields between the atoms (without a sample's shape). Half the change in each element's spin–orbit energy is La +0.028, Co −0.008, Pd +0.064, Ge −0.009. That splits what two elements cause together equally between them, and would add up to the first part if second order were exact.", "Orbital moments are means over a site's atoms, projected on orthogonalised (Löwdin) atomic orbitals, in second variation, and positive where parallel to the atom's spin.", "The dipolar part is summed over the spin density of the run without spin–orbit coupling. It leaves out each atom's field on itself, taking an atom to be all the points that lie nearest to it. With touching spheres as the atoms, it would be +0.001 meV per magnetic atom, in place of +0.002.", "In its projected form, r²SCAN sees the spin density only along the direction that is being tested, so a tilt of the spins away from that direction has no exchange field.", "The finest k-mesh has 1,728 points. The directions' energies are summed on it by tetrahedra, which have no smearing but converge more slowly with the k-mesh. The density, the spin and orbital moments and the elements' shares have a Gaussian smearing of 0.1 eV. The PAW data and the cutoff, of 561 eV, are the defaults of the DFT code."]}, "run_times": {"this_property": ["r²SCAN single point (10 atoms, 216 k-points, spin-polarised): 25 s on 8 vCPUs (Intel Xeon).", "NumPy and SciPy, dipolar sum over the spin density: 4 s on 8 vCPUs (Intel Xeon).", "r²SCAN single point with force-theorem magnetic anisotropy, continued from the converged state (10 atoms, 216 k-points, 1,728-point k-mesh for the non-self-consistent bands, spin-polarised): 5.7 min on 8 vCPUs (Intel Xeon).", "Together these used 49 vCPU-minutes."]}}